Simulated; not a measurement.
{"material": "amorphous Si₉₁N₉ at 2.327 g/cm³", "family": "covalent amorphous films", "design": {"base": "Si", "second": "N", "second_percent": 9, "third": null, "third_percent": 0, "fourth": null, "fourth_percent": 0, "packing": 97}, "nominal_atomic_percent": {"N": 9.0, "Si": 91.0}, "method": "One cell of this glass, which learned potentials quenched from the melt and DFT then relaxed. One cell's values scatter about the glass's. Springs hindered gas molecules from forming while it was hot, and where there is Si they also hinder any O from bonding to C or H. The density is an input. So fast a quench leaves far more dangling bonds than a real film has, and the composition may really crystallise or unmix. VASP then calculated the cells in r²SCAN+rVV10 at one k-point, without spin. A cell counts as relaxed if no force is over 0.15 eV/Å. A learned potential proposes how the ions follow a strain or a field, and directions in which it slides are pinned. That can leave one cell's modulus a fifth too high. The moduli are Voigt's averages, an upper bound. Neighbours are counted within 0.4 Å of the sum of their covalent radii but not across four-membered rings, and their means are over the atoms other than hydrogen. The mean bond length averages each kind of bond's median, and leaves out bonds to hydrogen. The formation energy is from the elements' crystals and molecules, whose runs had their own cutoff and k-meshes, with no correction. The electrons' responses are plain r²SCAN's. The spectrum is of independent electrons on a finer mesh, with the empty bands raised by HSE06's shift. The index is at 633 nm, from ε∞ in a finite field, with that spectrum's dispersion. A defect's absorption can pull a cell's index below √ε∞.", "check_against_measurements": {"summary": "Against measurements on deposited films, at their measured densities, this method's mean error, and its root-mean-square error in a change, were: Young's modulus 15% high and 31% (9 cases, and 4 with no value); index 31% high and 76% (10 cases, and 7 with no value); dielectric constant κ 4% low and 23% (13 cases, and 1 with no value). Over amorphous materials of all sorts, they were 1% high and 2% for 50 bond lengths, and 1% high and 13% for 53 coordination numbers. The index did no better than predicting no change. No formation energy or thermal conductivity was compared.", "properties": {"Young's modulus": {"bar": "missed, with an error in a change of 31%, against a bar of 22% and 143% for predicting no change", "least_change_taken_as_resolved": "37%"}, "dielectric constant κ": {"bar": "missed, with an error in a change of 23%, against a bar of 15% and 40% for predicting no change", "least_change_taken_as_resolved": "27%"}, "mean bond length": {"bar": "missed, with an error in a change of 2.7% among films, against a bar of 2% and 22% for predicting no change", "least_change_taken_as_resolved": "4%"}, "mean coordination number": {"bar": "missed, with an error in a change of 13% (15% among films), against a bar of 10% and 69% for predicting no change", "least_change_taken_as_resolved": "17%"}}, "failed": {"refractive index": "an error in a change of 76%, against a bar of 3.5% and 18% for predicting no change"}}, "atoms_in_the_cell": {"N": 10, "Si": 93}, "density_g_per_cm3": 2.327, "youngs_modulus_gpa": 122.199, "mean_coordination": 3.864, "mean_bond_length_angstrom": 2.275, "formation_energy_ev_per_atom": 0.094, "pressure_gpa": -1.348, "bulk_modulus_gpa": 78.241, "shear_modulus_gpa": 49.286, "failures": [], "structure_from_the_learned_potential": {"cubic_cell_side_angstrom": 12.523, "positions_angstrom": {"N": [[1.584, 7.878, 3.289], [8.013, 8.73, 9.166], [9.273, 4.056, 10.336], [9.975, 2.83, 0.359], [1.021, 10.475, 4.18], [1.264, 8.373, 6.042], [12.462, 9.426, 1.524], [2.432, 8.442, 0.74], [11.528, 8.574, 4.092], [8.398, 3.662, 7.738]], "Si": [[8.953, 11.005, 12.014], [4.141, 1.878, 2.612], [7.448, 6.561, 6.405], [10.558, 3.619, 11.419], [12.094, 5.367, 11.981], [6.531, 1.632, 12.241], [4.473, 0.919, 0.537], [10.097, 8.201, 5.03], [7.93, 9.925, 7.83], [12.287, 11.662, 4.49], [10.279, 11.537, 9.951], [9.42, 0.707, 6.309], [3.413, 9.598, 1.674], [5.673, 2.895, 5.935], [6.422, 8.063, 12.068], [5.172, 10.915, 10.833], [2.764, 8.97, 6.817], [12.048, 3.564, 7.223], [3.694, 7.527, 8.533], [1.976, 11.089, 2.815], [4.26, 1.392, 8.931], [1.095, 4.282, 8.932], [1.39, 11.358, 11.39], [3.88, 4.241, 6.535], [0.256, 2.611, 2.774], [9.704, 3.093, 6.675], [12.4, 2.144, 11.27], [1.281, 4.025, 11.217], [8.317, 8.93, 10.911], [4.704, 8.621, 10.557], [3.344, 5.324, 1.602], [2.687, 2.859, 7.917], [8.663, 7.205, 8.41], [10.079, 7.446, 1.255], [8.254, 2.999, 9.355], [0.718, 8.802, 4.451], [8.836, 6.246, 4.53], [4.669, 8.447, 3.305], [5.928, 2.696, 10.212], [7.065, 10.732, 1.587], [4.589, 9.551, 5.42], [8.274, 2.458, 3.215], [6.775, 8.462, 2.199], [6.0, 2.907, 3.64], [12.368, 0.068, 10.168], [0.998, 1.136, 4.509], [0.501, 12.348, 7.932], [0.989, 1.78, 6.757], [2.52, 4.909, 4.763], [0.33, 7.126, 6.856], [11.732, 4.572, 3.548], [2.062, 10.592, 8.394], [1.39, 6.607, 8.862], [10.075, 7.463, 11.376], [7.279, 4.904, 0.963], [12.35, 7.382, 10.613], [6.768, 5.882, 11.459], [10.271, 10.174, 7.912], [2.461, 3.506, 2.749], [4.925, 11.121, 0.632], [10.674, 7.965, 7.325], [6.908, 4.435, 7.161], [11.996, 6.134, 1.647], [7.611, 12.341, 7.588], [0.298, 5.122, 5.572], [0.407, 11.077, 1.03], [5.525, 0.744, 6.974], [10.999, 9.237, 2.513], [7.211, 12.261, 11.082], [4.941, 11.849, 5.136], [8.174, 6.601, 2.305], [7.012, 11.475, 3.859], [11.236, 11.754, 6.58], [3.305, 11.955, 9.961], [8.005, 9.344, 4.333], [5.482, 4.773, 2.368], [9.595, 4.038, 4.448], [8.807, 5.767, 10.342], [1.206, 9.286, 10.337], [8.819, 0.354, 4.078], [0.992, 8.035, 1.649], [4.958, 4.807, 10.471], [3.099, 5.452, 11.77], [10.79, 12.085, 0.844], [2.976, 6.82, 3.406], [4.944, 5.509, 8.237], [11.378, 1.833, 0.834], [6.686, 8.767, 6.172], [10.436, 11.511, 3.028], [8.322, 2.817, 0.92], [8.631, 0.648, 9.472], [3.133, 0.259, 3.897], [2.72, 7.925, 11.617]]}}, "structure_relaxed_by_dft": {"cubic_cell_side_angstrom": 12.523, "positions_angstrom": {"N": [[1.535, 7.856, 3.302], [8.041, 8.739, 9.162], [9.29, 4.051, 10.32], [9.977, 2.813, 0.328], [1.021, 10.492, 4.157], [1.263, 8.386, 6.043], [12.434, 9.415, 1.534], [2.399, 8.426, 0.743], [11.521, 8.592, 4.104], [8.401, 3.681, 7.748]], "Si": [[9.112, 10.996, 11.874], [4.167, 1.876, 2.565], [7.452, 6.57, 6.398], [10.578, 3.628, 11.409], [12.127, 5.38, 11.95], [6.498, 1.603, 12.269], [4.362, 0.915, 0.462], [10.146, 8.148, 5.064], [7.919, 9.969, 7.832], [12.286, 11.686, 4.466], [10.329, 11.582, 9.889], [9.428, 0.726, 6.303], [3.368, 9.611, 1.681], [5.671, 2.897, 5.987], [6.434, 8.025, 11.998], [5.205, 10.933, 10.924], [2.751, 8.99, 6.826], [12.05, 3.559, 7.229], [3.711, 7.541, 8.53], [1.977, 11.112, 2.793], [4.265, 1.389, 8.964], [1.11, 4.282, 8.927], [1.393, 11.355, 11.404], [3.867, 4.235, 6.522], [0.268, 2.612, 2.743], [9.702, 3.119, 6.665], [12.439, 2.147, 11.278], [1.314, 4.018, 11.223], [8.348, 8.934, 10.922], [4.695, 8.656, 10.552], [3.288, 5.371, 1.598], [2.702, 2.856, 7.931], [8.695, 7.203, 8.403], [10.045, 7.417, 1.279], [8.258, 2.983, 9.353], [0.715, 8.824, 4.456], [8.8, 6.287, 4.496], [4.624, 8.422, 3.283], [5.948, 2.676, 10.225], [7.127, 10.635, 1.673], [4.562, 9.538, 5.396], [8.28, 2.479, 3.192], [6.532, 8.351, 1.872], [6.013, 2.893, 3.702], [12.416, 0.104, 10.142], [1.024, 1.157, 4.501], [0.548, 12.343, 7.915], [1.009, 1.78, 6.753], [2.499, 4.879, 4.751], [0.339, 7.126, 6.856], [11.722, 4.57, 3.531], [2.1, 10.599, 8.412], [1.399, 6.599, 8.863], [10.044, 7.435, 11.392], [7.274, 4.839, 0.909], [12.304, 7.416, 10.576], [6.777, 5.839, 11.414], [10.276, 10.2, 7.877], [2.47, 3.498, 2.724], [4.946, 11.144, 0.758], [10.706, 7.966, 7.351], [6.901, 4.461, 7.197], [11.984, 6.109, 1.63], [7.626, 12.363, 7.592], [0.29, 5.124, 5.565], [0.405, 11.063, 1.02], [5.524, 0.729, 7.002], [10.977, 9.243, 2.527], [7.259, 12.24, 11.156], [4.936, 11.841, 5.163], [8.068, 6.635, 2.281], [7.016, 11.469, 3.916], [11.27, 11.772, 6.564], [3.329, 11.952, 10.029], [8.178, 9.601, 4.817], [5.429, 4.643, 2.271], [9.573, 4.065, 4.428], [8.813, 5.759, 10.316], [1.209, 9.285, 10.337], [8.812, 0.377, 4.069], [0.956, 8.017, 1.66], [4.947, 4.778, 10.454], [3.11, 5.483, 11.752], [10.792, 12.062, 0.849], [2.937, 6.82, 3.436], [4.928, 5.499, 8.223], [11.38, 1.802, 0.816], [6.59, 8.73, 6.24], [10.408, 11.511, 3.035], [8.322, 2.764, 0.899], [8.611, 0.65, 9.495], [3.165, 0.268, 3.887], [2.729, 7.956, 11.614]]}}, "run_times": ["melt and quenches on learned NEPs in LAMMPS, and an anneal on PET-MAD-S 1.6, 6 runs (97 to 104 atoms): 4,532 to 6,489 s each on 4 vCPUs (AMD EPYC, Intel Xeon).", "r²SCAN+rVV10 relaxation in VASP, 6 runs (97 to 104 atoms): 517 to 2,589 s each on 16 vCPUs (AMD EPYC).", "r²SCAN response to a field in VASP, with no result, 2 runs: 70 to 86 s each on 16 vCPUs (AMD EPYC, Intel Xeon).", "r²SCAN+rVV10 elastic constants in VASP, 6 runs (97 to 104 atoms): 830 to 1,962 s each on 16 vCPUs (AMD EPYC).", "HSE06 levels in VASP, 4 runs (98 to 104 atoms): 149 to 842 s each on 16 vCPUs (AMD EPYC, Intel Xeon).", "r²SCAN optical spectrum in VASP, 4 runs (98 to 104 atoms): 864 to 1,171 s each on 16 vCPUs (AMD EPYC, Intel Xeon).", "r²SCAN response to a field in VASP, 2 runs (98 to 103 atoms): 1,573 to 3,395 s each on 16 vCPUs (AMD EPYC, Intel Xeon).", "r²SCAN+rVV10 force constants in VASP, 2 runs (98 to 103 atoms): 938 to 1,057 s each on 16 vCPUs (AMD EPYC)."]}